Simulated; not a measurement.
{"formula": "Sr4BiI5", "space_group": "C2/m", "property": "point defect", "of": {"defect": "La on Sr's site", "site": ["Sr", "4i", 0.4955, 0, 0.7559]}, "method": {"name": "r²SCAN+rVV10 supercell at one k-point, searched from several starting structures in PBEsol, corrected for its size, and set against HSE06's band edges", "program": "VASP 6.6.1, with our DFT code for the band edges and the permittivity, and pydefect 0.10.1 for the correction"}, "notes": ["Charges from +1 to −3 were calculated, in a supercell of 50 atoms whose images lie 12.5 Å apart. There, at one mean-value k-point, away from Γ, VASP relaxed 21 defect structures with PBEsol, and then, with r²SCAN+rVV10, the best at each charge that the defect held. A relaxation stops, often at its first step in the second functional, once it is predicted to gain under 4 meV more in the first or 8 meV in the second, and that gain is counted. One that runs out of steps may have up to 50 meV left. The size correction (after Kumagai and Oba) uses a static permittivity of 6.2 to 8.0 by axis. Of two sites it is on the one that is lowest at a charge of +1, by 0.30 eV in PBEsol. Its other charges were started only there, and on another site its levels may differ.", "Where La has a partly filled d or f shell, its levels are less sure, since r²SCAN misplaces such a shell.", "Only the nearest neighbours are listed, so longer bonds may be left out.", "The remaining notes are on the crystal's structure and ground state.", "Without spin–orbit coupling, the gap in r²SCAN+rVV10 of a compound of Pb, Bi or Po can be far wider than the real one, as it is in PbTe and Bi₂Te₃.", "With spin–orbit coupling a gap in r²SCAN+rVV10 is usually too narrow, so it needn't be nearer the real one than the gap without."], "caution": "Some of these results are doubtful; see the notes after them.", "structure": {"cell": {"a": 20.584, "b": 4.78, "c": 9.294, "beta": 106.03}, "sites": [["Sr", "4i", 0.1651, 0, 0.1063], ["Sr", "4i", 0.4955, 0, 0.7559], ["Bi", "2a", 0, 0, 0], ["I", "2c", 0, 0, 0.5], ["I", "4i", 0.3322, 0, 0.1509], ["I", "4i", 0.3278, 0, 0.6485]], "relaxed_in": "r²SCAN+rVV10", "starting_structure": "a calculated one from the Open Quantum Materials Database"}, "values": {"host_band_gap_eV": 1.99, "stable_charges": [1, 0], "further_charges_may_be_stable": true, "transition_levels": [{"charges": "+1/0", "above_valence_band_eV": null, "below_conduction_band_eV": null}], "formation_energy_with_fermi_level_at_valence_band_top_eV": {"+1": -0.66, "0": null, "-1": 2.82, "-2": 5.25}, "formation_energy_with_fermi_level_in_mid_gap_eV": 0.33, "growth_for_these_energies": {"favours_the_defect": "most", "chemical_potentials_from_elements_at_0_K_eV": {"La": -0.17, "Sr": -0.45}, "in_equilibrium_with": ["the phases into which the crystal would decompose, in its place", "solid SrI₂ from the Materials Project", "solid Sr₃BiI₃ from Alexandria", "solid La₂Bi from the Materials Project", "solid La₆Bi₅I from Alexandria"]}, "unpaired_electrons": {"+1": 0, "0": 1}}, "ground_state": {"method": "r²SCAN+rVV10", "program": "our DFT code", "energy_above_hull_meV_per_atom": 7, "magnetic_order": "none"}, "repeats": [{"of": "the study of a defect", "report": ["Where the record gives no value, any figure that this repeat has for it isn't a value either.", "With r²SCAN+rVV10, our DFT code recomputed the charge states that are stable or nearly so, on VASP's structures, with its own PAW files and elemental energies. The conditions of growth, the permittivity and HSE06's shift of the band edges weren't recomputed. Our DFT code's orbitals weren't examined, so VASP's runs decide which states count, and which of them move with a band edge. VASP's values are in brackets. Counting from the valence-band top, it has (+1/0) at 1.30 eV (1.34 eV). The defect's formation energy in mid-gap is 0.33 eV (0.33 eV), and its emission peaks at 1.01 eV (1.04 eV). The band is 0.29 eV wide (0.29 eV) at 300 K, but that keeps the phonons' energy from VASP's forces. The light is that of the transition that was picked from VASP's levels, and its relaxation is 0.29 eV (0.29 eV).", "VASP finds no acceptor level, and the states that our DFT code repeated give none.", "The light's figures are only for information in both codes.", "The repeat doesn't remove any doubt that the notes give."], "run_times": {"this_calculation": ["Our DFT code, r²SCAN+rVV10 single point, 3 runs (50 atoms, 1 k-point): from 51 s to 93 s (charged cell) on 4 vCPUs (Intel Xeon), summing to 3.9 min.", "Our DFT code, r²SCAN+rVV10 single point, 2 runs (50 atoms, 1 k-point, spin-polarised): 50 s (charged cell) and 97 s on 16 vCPUs (Intel Xeon).", "pydefect, finite-size charge corrections, 3 runs: 3 to 4 s each on 4 vCPUs, summing to 11 s.", "Our DFT code, r²SCAN+rVV10 single point with band energies, 2 runs (10 atoms, 48 k-points): 32 s (bands at 4 k-points) and 41 s (bands at 15 k-points) on 4 vCPUs (Intel Xeon).", "Our DFT code, r²SCAN+rVV10 single point with band energies (10 atoms, 48 k-points, bands at 26 k-points): 10 s on 16 vCPUs (Intel Xeon).", "Together these used 63 vCPU-minutes."]}}], "notes_on_the_results": {"notes": ["Aligned by the mean electrostatic potential, HSE06's valence-band top lies 0.19 eV below r²SCAN+rVV10's, and its conduction-band bottom 0.18 eV above r²SCAN+rVV10's, whose gap is 1.61 eV with the supercell's settings. These values leave out spin–orbit coupling, which narrows the ground state's gap by 0.28 eV. Unless it is said below, a deep level stays put while those edges move, so its depth changes by that edge's shift.", "It isn't known whether the defect can turn negative.", "At a charge of +1, it has 2 Bi at 3.16 Å and 4 I at 3.26 to 3.40 Å, where Sr had 2 Bi at 3.28 Å and 4 I at 3.32 to 3.41 Å. At a charge of 0 the defect has the localised electron. 76% of its orbital is on one La. The La's 2 bonds to Bi, of 3.16 Å, lengthen by 0.09 Å, and its 4 bonds to I, of 3.26 to 3.40 Å, change by between −0.01 and +0.03 Å.", "These energies put the crystal 7 meV per atom above its competing phases of other formulas, which is within the functional's error, so it is taken as level with them, which narrows the chemical potentials' range or fixes them.", "The following capture's numbers are only for information, and aren't settled, since the energy of one of its two charges isn't. At a charge of 0 the defect can capture a hole from the valence-band top, which frees 1.34 eV. The atoms then move, by 3.4 amu^½ Å in mass-weighted distance, and give 0.29 eV to phonons, so the emission peaks at 1.04 eV. Of that relaxation, 0.14 eV is the correction for the cell's size, mostly for the ions' polarisation beyond it. The motion and its forces are only those within the cell. By the forces that set off that motion, the phonons' mean energy is 14 meV, and so the Huang–Rhys factor is 21. That makes the band 0.15 eV wide at half its height in the cold, and 0.29 eV at 300 K. The two states' parabolas cross 0.93 eV up, which is the classical barrier to capture without light. Any error in HSE06's gap passes into these energies.", "At a charge of 0 the electron settles on La, whose empty 4f levels r²SCAN puts too low, so that charge's energy and levels aren't settled.", "These numbers aren't settled, and are only for information. With the Fermi level at the valence-band top, the formation energy came out at 0.68 eV at a charge of 0. A localised carrier's energy is from an orbital of the distorted cell without it, and moves with its band edge from r²SCAN to HSE06. Counted from the valence-band top, the runs put the level (+1/0) at 1.34 eV.", "I₂ is taken as no richer than at 1000 K and 1 bar, and all else is at 0 K. With the Fermi level less than 0.66 eV above the valence-band top its energy is below zero, so it would form until it had pushed the Fermi level back."], "on_the_method": {"known_error": "Twenty donors' levels were 0.15 eV from measured ones on average, but the seven deeper than 0.1 eV were 0.4 off and the worst 1.4; formation energies were 0.5 eV off for Schottky and Frenkel pairs, nearly all in halides, and a like calculation of neutral oxygen vacancies was 0.8 eV off."}}, "run_times": {"this_property": ["Our DFT code, r²SCAN single point, 2 runs (10 atoms): 7 s (24 k-points) and 32 s (96 k-points) on 4 vCPUs.", "Our DFT code, r²SCAN single point with band energies (10 atoms, 24 k-points, bands at 74 k-points): 14 s on 16 vCPUs (Intel Xeon).", "Our DFT code, r²SCAN single point with band energies, 2 runs (10 atoms): 13 s (48 k-points, bands at 4 k-points) and 30 s (24 k-points, bands at 37 k-points) on 4 vCPUs (Intel Xeon).", "Our DFT code, HSE06 single point with band energies (10 atoms, 30 k-points, bands at 2 k-points): 2.5 min on 16 vCPUs (Intel Xeon).", "Our DFT code, r²SCAN DFPT Γ-point phonons, permittivity and Born charges with their ground state (10 atoms, 36 k-points, further k-points of its own for the field's response): 2.2 min on 16 vCPUs (Intel Xeon).", "pydefect, finite-size charge corrections, 29 runs: 1 to 4 s each on 4 vCPUs, summing to 66 s.", "Its runs, timed or not, include those on the perfect crystal, and any on an element, but not those behind its hull of competing phases."]}}